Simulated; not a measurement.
{"formula": "B4C", "space_group": "R-3m", "property": "relaxed structure and ground state", "method": {"name": "B3LYP", "program": "dft", "in_general": "The crystal is relaxed with density functional theory in a plane-wave PAW code, using B3LYP, a hybrid functional that was fitted to molecules, with a fifth of exact exchange, with spin. DFT starts from a learned potential's guess (PET-MAD or PET-OMat) where that lies near the starting structure, and from the starting structure too where the guess goes far. A few collinear magnetic orders are tried wherever a moment survives, and the relaxation keeps the starting symmetry unless such an order lowers it. All this is at 0 K, for perfectly ordered crystals, without zero-point energy, spin–orbit coupling, a Hubbard U or long-range dispersion forces. Here r²SCAN relaxes each crystal first and searches its magnetic orders. B3LYP then relaxes it again on a coarser k-mesh, and its energy is corrected to the usual mesh by the change that r²SCAN shows between the two. In HSE06, where we tested it, that leaves an error of about 2 meV per atom in an insulator, and up to 20 in a metal. Where both functionals give a crystal no moments and a gap of over 0.15 eV, and r²SCAN shows that the coarser mesh displaces its structure, that is corrected in the same way.", "caveats": ["This is the ideal B₁₂(CCC) structure that was first published. Real boron carbide has mostly B₁₁C icosahedra and C–B–C chains, and a model of that is calculated apart."]}, "values": {"volume_Å3_per_atom": 7.41, "density_g_per_cm3": 2.48, "formation_energy_eV_per_atom": -0.051, "band_gap_eV": 3.06, "least_direct_gap_eV": 3.09, "magnetic_order": "none"}, "structure": {"cell": {"a": 5.643, "c": 12.087}, "sites": [["B", "18h", 0.1079, 0.8921, 0.3862], ["B", "18h", 0.1665, 0.8335, 0.1403], ["C", "3a", 0, 0, 0], ["C", "6c", 0, 0, 0.1092]], "relaxed_in": "B3LYP", "starting_structure": "a calculated one from the Materials Project", "before_relaxation": {"space_group": "R-3m", "cell": {"a": 5.634, "c": 12.077}, "sites": [["B", "18h", 0.108, 0.892, 0.3861], ["B", "18h", 0.1659, 0.8341, 0.1405], ["C", "3a", 0, 0, 0], ["C", "6c", 0, 0, 0.1099]]}}, "notes_on_the_results": {"notes": ["Relaxed B₄C: space group R-3m, 15 atoms in the primitive cell, 7.41 Å³ per atom, 2.48 g/cm³", "Neighbours: B1 has 6 B at 1.72 to 1.83 Å. B2 has 1 C at 1.67 Å and 5 B (2 at 1.75, 2 at 1.78 and 1 at 1.79 Å). C1 has 2 C at 1.32 Å (180° apart). C2 has 1 C at 1.32 Å and 3 B at 1.67 Å.", "Formation energy: −0.051 eV per atom, from α-rhombohedral B (space group R-3m) and graphite (space group P6_3/mmc).", "Magnetism: no moments.", "r²SCAN had relaxed the crystal to 7.37 Å³ per atom.", "Band gap (B3LYP): 3.06 eV, indirect, from a point near k = (0.33, 0, 0.29) to a point near k = (0.54, 0, 0.17). At their nearest, the two edges' k-points lie 0.28 Å⁻¹ apart. The least direct gap is 3.09 eV, at the zone-boundary point k = (0.5, 0, 0.5). On this structure r²SCAN's gap is 1.84 eV, and its least direct gap is 1.89 eV. Here k is in the reciprocal axes of the conventional cell."]}, "run_times": {"this_calculation": ["The learned potential PET-MAD, first guess at the structure, which DFT may not use (15 atoms): 11 s on 4 vCPUs (AMD EPYC).", "r²SCAN single point, 4 runs (15 atoms): from 4 s to 9 s (both of those: 7×7×7 k-mesh) on 4 vCPUs (Intel Xeon), summing to 24 s.", "r²SCAN relaxation (15 atoms, 80 k-points, 6 steps): 10 s on 4 vCPUs (Intel Xeon).", "B3LYP relaxation (15 atoms, 50 k-points, 4 steps): 18 s on 16 vCPUs (Intel Xeon).", "r²SCAN single point with band energies, 3 runs (15 atoms, 80 k-points): from 6 s (bands at 15 k-points) to 10 s (bands at 67 k-points) on 4 vCPUs (Intel Xeon), summing to 24 s.", "B3LYP single point with band energies (15 atoms, 80 k-points, bands at 5 k-points): 63 s on 16 vCPUs (Intel Xeon).", "Together these used 26 vCPU-minutes."]}}